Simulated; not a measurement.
{"formula": "K2TlAsF6", "space_group": "P1", "property": "effective masses", "method": {"name": "r²SCAN without spin–orbit coupling or phonons, as the bare bands' conductivity masses, averaged over each edge's carriers at 300 K", "program": "The DFT code and BoltzTraP2 26.3.1", "known_error": "Without spin–orbit coupling, masses in compounds of Tl, Pb, Bi, Po or At can be far off, and in our tests on two lead chalcogenides were about four times the measured ones or more."}, "notes": ["A carrier's mass is the harmonic mean over directions.", "The distance to the next band is the least at one k-point, among the states within 0.1 eV of the edge.", "Spin–orbit coupling on its heavy atoms can change the masses markedly.", "Coordinates of k are in the reciprocal axes of the conventional cell.", "The remaining notes are on the crystal's structure and ground state.", "Without spin–orbit coupling, the gap in r²SCAN of a halide of Tl or Pb is typically about 10% too narrow.", "With spin–orbit coupling a gap in r²SCAN is usually too narrow, so it needn't be nearer the real one than the gap without."], "caution": "The crystal's structure or ground state is in some doubt; see the notes after the results.", "values": {"electron_mass_mₑ": 1.1, "electron_masses_by_direction_mₑ": {"at 3° from [10−1]": 0.68, "at 21° from the normal to the ac plane": 1.4, "at 2° from [111]": 1.8}, "electron_density_of_states_mass_mₑ": 1.2, "effective_density_of_conduction_states_at_300_K_per_cm3": 3.2e+19, "conduction_bottom_at": "zone-boundary point k = (0.5, 0, −0.5)", "distance_to_the_next_conduction_band_eV": 0.59, "hole_mass_mₑ": 1.8, "hole_masses_by_direction_mₑ": {"at 8° from c": 1.3, "at 7° from a": 1.5, "at 10° from the normal to the ac plane": 5.2}, "hole_density_of_states_mass_mₑ": 2.0, "effective_density_of_valence_states_at_300_K_per_cm3": 7.2e+19, "valence_top_at": "Γ", "distance_to_the_next_valence_band_eV": 1.06}, "structure": {"cell": {"a": 6.003, "b": 6.245, "c": 6.24, "alpha": 66.31, "beta": 89.42, "gamma": 64.98}, "sites": [["K", "1a", 0, 0, 0], ["K", "1a", 0.4433, 0.0232, 0.4697], ["Tl", "1a", 0.7383, 0.5326, 0.2168], ["As", "1a", 0.2048, 0.5211, 0.7158], ["F", "1a", 0.0808, 0.3168, 0.611], ["F", "1a", 0.1646, 0.3205, 0.0437], ["F", "1a", 0.3232, 0.6367, 0.4169], ["F", "1a", 0.3884, 0.6483, 0.8454], ["F", "1a", 0.4962, 0.2329, 0.7989], ["F", "1a", 0.8124, 0.1068, 0.3416]], "relaxed_in": "r²SCAN", "starting_structure": "a calculated one from the Alexandria database"}, "ground_state": {"method": "r²SCAN", "program": "dft", "energy_above_hull_meV_per_atom": 63, "magnetic_order": "none"}, "notes_on_the_results": {"notes": ["The remaining notes are on the crystal's structure and ground state.", "The crystal's relaxation moved far from the starting structure."]}, "run_times": {"this_property": ["r²SCAN single point with band energies, 5 runs (10 atoms, 48 k-points): from 16 s (bands at 320 k-points) to 19 s (bands at 299 k-points) on 16 vCPUs (Intel Xeon), summing to 87 s.", "BoltzTraP2, band interpolation and Boltzmann transport (10 atoms, 2 bands, 667 irreducible k-points): 8 s on 4 vCPUs (AMD EPYC).", "Together these used 24 vCPU-minutes."]}}